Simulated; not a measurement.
{"series": "A molecule breaks one of its bonds on a bare surface (the surface: bare α-Al₂O₃(0001))", "what_changes": "the etchant", "about": "These values are gathered from the members' own records, and the series may have further members that aren't given here. A pair of members is compared in the methods that have both. The methods disagree on it if two put it in opposite orders, each by more than any stated margin, and it's otherwise too close to tell if one is within that margin. Signs are counted likewise. A percentage is null where the mean size is within the margin. Agreement between methods doesn't show that they're right.", "quantities": [{"quantity": "the barrier from the lowest earlier minimum on the surface to the saddle, in eV", "methods_and_checks": ["Plane-wave PAW DFT on slabs in VASP 6.6.1, with no zero-point terms. A learned potential proposed the structures, r²SCAN+rVV10 converged them, and any other method is a single point on those. This sort of step hasn't been checked against measurements. Where 17 saddles from the same search were set against experiments, mostly for small molecules on silicon and metals, r²SCAN+rVV10's energy from the gas was off by 0.38 eV on average (70% of their mean size), and too low in 16. These checks, and any counts of repeated searches, are from calculations in our DFT code, another code. The quickest 26 of 28 steps that were searched afresh in both codes had the same sort of outcome, though in one a search found only a part of the path. Their r²SCAN+rVV10 barriers and other energies differed by a mean 0.018 eV (under 2%), and by at most 0.05 eV but for two reaction energies (0.13 and 0.28 eV), whose searches probably found different products. The other 2 weren't compared. RPBE has no dispersion term, so can put a state that dispersion binds, as it does a large adsorbed molecule, far too high. The methods' agreement is therefore also counted without it."], "members": [{"member": "Br₂", "r²SCAN+rVV10": 0.42, "HSE06-D3(BJ)": 0.37, "rev-vdW-DF2": 0.41, "RPBE": 0.62}, {"member": "CF₃I", "note": "Its own record lists a doubt. Its saddle is very loose, or another motion's.", "r²SCAN+rVV10": 1.96, "HSE06-D3(BJ)": 2.09, "rev-vdW-DF2": 2.01, "RPBE": 2.1}, {"member": "CH₂F₂", "r²SCAN+rVV10": 0.76, "HSE06-D3(BJ)": 0.91, "rev-vdW-DF2": 0.7, "RPBE": 0.82}, {"member": "COF₂", "note": "Its own record lists a doubt. ", "r²SCAN+rVV10": 0.1, "HSE06-D3(BJ)": 0.19, "rev-vdW-DF2": 0.09, "RPBE": 0.3}, {"member": "F₂", "note": "A path with no barrier was found."}, {"member": "PF₃", "r²SCAN+rVV10": 0.3, "HSE06-D3(BJ)": 0.42, "rev-vdW-DF2": 0.19, "RPBE": 0.42}, {"member": "SF₄", "r²SCAN+rVV10": 0.13, "HSE06-D3(BJ)": -0.03, "rev-vdW-DF2": 0.16, "RPBE": 0.06}], "agreement": {"margin": 0.03, "all methods but RPBE": {"on_each_member's_sign": {"agree": 5, "disagree": 0, "too_close_to_tell": 1}, "on_each_pair's_order": {"agree": 12, "disagree": 2, "too_close_to_tell": 1}}, "all methods": {"on_each_member's_sign": {"agree": 5, "disagree": 0, "too_close_to_tell": 1}, "on_each_pair's_order": {"agree": 12, "disagree": 2, "too_close_to_tell": 1}}, "HSE06-D3(BJ) against r²SCAN+rVV10": {"on_each_member's_sign": {"agree": 5, "disagree": 0, "too_close_to_tell": 1}, "on_each_pair's_order": {"agree": 13, "disagree": 1, "too_close_to_tell": 1}, "mean_difference": 0.0467, "mean_absolute_difference_as_percent_of_the_mean_size": 19.1, "mean_absolute_difference_in_changes_between_members_as_percent_of_their_mean_size": 18.7}, "rev-vdW-DF2 against r²SCAN+rVV10": {"on_each_member's_sign": {"agree": 6, "disagree": 0}, "on_each_pair's_order": {"agree": 13, "disagree": 0, "too_close_to_tell": 2}, "mean_difference": -0.0183, "mean_absolute_difference_as_percent_of_the_mean_size": 7.4, "mean_absolute_difference_in_changes_between_members_as_percent_of_their_mean_size": 9.5}, "RPBE against r²SCAN+rVV10": {"on_each_member's_sign": {"agree": 6, "disagree": 0}, "on_each_pair's_order": {"agree": 14, "disagree": 0, "too_close_to_tell": 1}, "mean_difference": 0.108, "mean_absolute_difference_as_percent_of_the_mean_size": 21.5, "mean_absolute_difference_in_changes_between_members_as_percent_of_their_mean_size": 15.8}}}, {"quantity": "the largest rise on the whole way from the reactants to the products, any desorption included, in eV", "methods_and_checks": ["Plane-wave PAW DFT on slabs in VASP 6.6.1, with no zero-point terms. A learned potential proposed the structures, r²SCAN+rVV10 converged them, and any other method is a single point on those. This sort of step hasn't been checked against measurements. Where 17 saddles from the same search were set against experiments, mostly for small molecules on silicon and metals, r²SCAN+rVV10's energy from the gas was off by 0.38 eV on average (70% of their mean size), and too low in 16. These checks, and any counts of repeated searches, are from calculations in our DFT code, another code. The quickest 26 of 28 steps that were searched afresh in both codes had the same sort of outcome, though in one a search found only a part of the path. Their r²SCAN+rVV10 barriers and other energies differed by a mean 0.018 eV (under 2%), and by at most 0.05 eV but for two reaction energies (0.13 and 0.28 eV), whose searches probably found different products. The other 2 weren't compared. RPBE has no dispersion term, so can put a state that dispersion binds, as it does a large adsorbed molecule, far too high. The methods' agreement is therefore also counted without it."], "members": [{"member": "Br₂", "r²SCAN+rVV10": 0.42, "HSE06-D3(BJ)": 0.37, "rev-vdW-DF2": 0.41, "RPBE": 0.62}, {"member": "CF₃I", "note": "Its own record lists a doubt. Its saddle is very loose, or another motion's.", "r²SCAN+rVV10": 1.96, "HSE06-D3(BJ)": 2.09, "rev-vdW-DF2": 2.01, "RPBE": 2.1}, {"member": "CH₂F₂", "r²SCAN+rVV10": 0.76, "HSE06-D3(BJ)": 0.91, "rev-vdW-DF2": 0.7, "RPBE": 0.82}, {"member": "COF₂", "note": "Its own record lists a doubt. ", "r²SCAN+rVV10": 0.1, "HSE06-D3(BJ)": 0.19, "rev-vdW-DF2": 0.09, "RPBE": 0.3}, {"member": "F₂", "note": "No saddle was found.", "r²SCAN+rVV10": 0.0}, {"member": "PF₃", "r²SCAN+rVV10": 0.3, "HSE06-D3(BJ)": 0.42, "rev-vdW-DF2": 0.19, "RPBE": 0.42}, {"member": "SF₄", "r²SCAN+rVV10": 0.13, "HSE06-D3(BJ)": -0.03, "rev-vdW-DF2": 0.16, "RPBE": 0.06}], "agreement": {"margin": 0.03, "all methods but RPBE": {"on_each_member's_sign": {"agree": 5, "disagree": 0, "too_close_to_tell": 1}, "on_each_pair's_order": {"agree": 12, "disagree": 2, "too_close_to_tell": 1}}, "all methods": {"on_each_member's_sign": {"agree": 5, "disagree": 0, "too_close_to_tell": 1}, "on_each_pair's_order": {"agree": 12, "disagree": 2, "too_close_to_tell": 1}}, "HSE06-D3(BJ) against r²SCAN+rVV10": {"on_each_member's_sign": {"agree": 5, "disagree": 0, "too_close_to_tell": 1}, "on_each_pair's_order": {"agree": 13, "disagree": 1, "too_close_to_tell": 1}, "mean_difference": 0.0467, "mean_absolute_difference_as_percent_of_the_mean_size": 19.1, "mean_absolute_difference_in_changes_between_members_as_percent_of_their_mean_size": 18.7}, "rev-vdW-DF2 against r²SCAN+rVV10": {"on_each_member's_sign": {"agree": 6, "disagree": 0}, "on_each_pair's_order": {"agree": 13, "disagree": 0, "too_close_to_tell": 2}, "mean_difference": -0.0183, "mean_absolute_difference_as_percent_of_the_mean_size": 7.4, "mean_absolute_difference_in_changes_between_members_as_percent_of_their_mean_size": 9.5}, "RPBE against r²SCAN+rVV10": {"on_each_member's_sign": {"agree": 6, "disagree": 0}, "on_each_pair's_order": {"agree": 14, "disagree": 0, "too_close_to_tell": 1}, "mean_difference": 0.108, "mean_absolute_difference_as_percent_of_the_mean_size": 21.5, "mean_absolute_difference_in_changes_between_members_as_percent_of_their_mean_size": 15.8}}}, {"quantity": "the saddle's energy from the gas, in eV", "methods_and_checks": ["Plane-wave PAW DFT on slabs in VASP 6.6.1, with no zero-point terms. A learned potential proposed the structures, r²SCAN+rVV10 converged them, and any other method is a single point on those. This sort of step hasn't been checked against measurements. Where 17 saddles from the same search were set against experiments, mostly for small molecules on silicon and metals, r²SCAN+rVV10's energy from the gas was off by 0.38 eV on average (70% of their mean size), and too low in 16. These checks, and any counts of repeated searches, are from calculations in our DFT code, another code. The quickest 26 of 28 steps that were searched afresh in both codes had the same sort of outcome, though in one a search found only a part of the path. Their r²SCAN+rVV10 barriers and other energies differed by a mean 0.018 eV (under 2%), and by at most 0.05 eV but for two reaction energies (0.13 and 0.28 eV), whose searches probably found different products. The other 2 weren't compared. RPBE has no dispersion term, so can put a state that dispersion binds, as it does a large adsorbed molecule, far too high. The methods' agreement is therefore also counted without it."], "members": [{"member": "Br₂", "r²SCAN+rVV10": -0.36, "HSE06-D3(BJ)": -0.37, "rev-vdW-DF2": -0.35, "RPBE": 0.34}, {"member": "CF₃I", "note": "Its own record lists a doubt. Its saddle is very loose, or another motion's.", "r²SCAN+rVV10": 1.3, "HSE06-D3(BJ)": 1.36, "rev-vdW-DF2": 1.44, "RPBE": 2.06}, {"member": "CH₂F₂", "r²SCAN+rVV10": -0.2, "HSE06-D3(BJ)": 0.06, "rev-vdW-DF2": -0.1, "RPBE": 0.51}, {"member": "COF₂", "note": "Its own record lists a doubt. ", "r²SCAN+rVV10": -0.84, "HSE06-D3(BJ)": -0.64, "rev-vdW-DF2": -0.66, "RPBE": 0.12}, {"member": "F₂", "note": "A path with no barrier was found."}, {"member": "PF₃", "r²SCAN+rVV10": -0.53, "HSE06-D3(BJ)": -0.36, "rev-vdW-DF2": -0.54, "RPBE": 0.34}, {"member": "SF₄", "r²SCAN+rVV10": -1.83, "HSE06-D3(BJ)": -1.62, "rev-vdW-DF2": -1.67, "RPBE": -0.77}], "agreement": {"margin": 0.03, "all methods but RPBE": {"on_each_member's_sign": {"agree": 5, "disagree": 1}, "on_each_pair's_order": {"agree": 14, "disagree": 0, "too_close_to_tell": 1}}, "all methods": {"on_each_member's_sign": {"agree": 2, "disagree": 4}, "on_each_pair's_order": {"agree": 14, "disagree": 0, "too_close_to_tell": 1}}, "HSE06-D3(BJ) against r²SCAN+rVV10": {"on_each_member's_sign": {"agree": 5, "disagree": 1}, "on_each_pair's_order": {"agree": 14, "disagree": 0, "too_close_to_tell": 1}, "mean_difference": 0.148, "mean_absolute_difference_as_percent_of_the_mean_size": 18.0, "mean_absolute_difference_in_changes_between_members_as_percent_of_their_mean_size": 10.3}, "rev-vdW-DF2 against r²SCAN+rVV10": {"on_each_member's_sign": {"agree": 6, "disagree": 0}, "on_each_pair's_order": {"agree": 15, "disagree": 0}, "mean_difference": 0.0967, "mean_absolute_difference_as_percent_of_the_mean_size": 11.9, "mean_absolute_difference_in_changes_between_members_as_percent_of_their_mean_size": 8.1}, "RPBE against r²SCAN+rVV10": {"on_each_member's_sign": {"agree": 2, "disagree": 4}, "on_each_pair's_order": {"agree": 14, "disagree": 0, "too_close_to_tell": 1}, "mean_difference": 0.843, "mean_absolute_difference_as_percent_of_the_mean_size": 100.0, "mean_absolute_difference_in_changes_between_members_as_percent_of_their_mean_size": 15.0}}}, {"quantity": "the adsorption energy, in eV", "methods_and_checks": ["Plane-wave PAW DFT on slabs in VASP 6.6.1, with no zero-point terms. A learned potential proposed the structures, r²SCAN+rVV10 converged them, and any other method is a single point on those. This sort of step hasn't been checked against measurements. Where 17 saddles from the same search were set against experiments, mostly for small molecules on silicon and metals, r²SCAN+rVV10's energy from the gas was off by 0.38 eV on average (70% of their mean size), and too low in 16. These checks, and any counts of repeated searches, are from calculations in our DFT code, another code. The quickest 26 of 28 steps that were searched afresh in both codes had the same sort of outcome, though in one a search found only a part of the path. Their r²SCAN+rVV10 barriers and other energies differed by a mean 0.018 eV (under 2%), and by at most 0.05 eV but for two reaction energies (0.13 and 0.28 eV), whose searches probably found different products. The other 2 weren't compared. RPBE has no dispersion term, so can put a state that dispersion binds, as it does a large adsorbed molecule, far too high. The methods' agreement is therefore also counted without it."], "members": [{"member": "Br₂", "r²SCAN+rVV10": -0.78, "HSE06-D3(BJ)": -0.74, "rev-vdW-DF2": -0.77, "RPBE": -0.28}, {"member": "CF₃I", "note": "Its own record lists a doubt.", "r²SCAN+rVV10": -0.66, "HSE06-D3(BJ)": -0.73, "rev-vdW-DF2": -0.58, "RPBE": -0.03}, {"member": "CH₂F₂", "r²SCAN+rVV10": -0.96, "HSE06-D3(BJ)": -0.85, "rev-vdW-DF2": -0.8, "RPBE": -0.31}, {"member": "COF₂", "note": "Its own record lists a doubt.", "r²SCAN+rVV10": -0.95, "HSE06-D3(BJ)": -0.83, "rev-vdW-DF2": -0.75, "RPBE": -0.18}, {"member": "PF₃", "r²SCAN+rVV10": -0.83, "HSE06-D3(BJ)": -0.78, "rev-vdW-DF2": -0.73, "RPBE": -0.09}], "agreement": {"margin": 0.03, "all methods but RPBE": {"on_each_member's_sign": {"agree": 5, "disagree": 0}, "on_each_pair's_order": {"agree": 4, "disagree": 1, "too_close_to_tell": 5}}, "all methods": {"on_each_member's_sign": {"agree": 4, "disagree": 0, "too_close_to_tell": 1}, "on_each_pair's_order": {"agree": 4, "disagree": 2, "too_close_to_tell": 4}}, "HSE06-D3(BJ) against r²SCAN+rVV10": {"on_each_member's_sign": {"agree": 5, "disagree": 0}, "on_each_pair's_order": {"agree": 8, "disagree": 0, "too_close_to_tell": 2}, "mean_difference": 0.05, "mean_absolute_difference_as_percent_of_the_mean_size": 9.3, "mean_absolute_difference_in_changes_between_members_as_percent_of_their_mean_size": 58.4}, "rev-vdW-DF2 against r²SCAN+rVV10": {"on_each_member's_sign": {"agree": 5, "disagree": 0}, "on_each_pair's_order": {"agree": 5, "disagree": 1, "too_close_to_tell": 4}, "mean_difference": 0.11, "mean_absolute_difference_as_percent_of_the_mean_size": 13.2, "mean_absolute_difference_in_changes_between_members_as_percent_of_their_mean_size": 59.7}, "RPBE against r²SCAN+rVV10": {"on_each_member's_sign": {"agree": 4, "disagree": 0, "too_close_to_tell": 1}, "on_each_pair's_order": {"agree": 6, "disagree": 2, "too_close_to_tell": 2}, "mean_difference": 0.658, "mean_absolute_difference_as_percent_of_the_mean_size": 78.7, "mean_absolute_difference_in_changes_between_members_as_percent_of_their_mean_size": 84.4}}}, {"quantity": "the reaction energy, in eV", "methods_and_checks": ["Plane-wave PAW DFT on slabs in VASP 6.6.1, with no zero-point terms. A learned potential proposed the structures, r²SCAN+rVV10 converged them, and any other method is a single point on those. This sort of step hasn't been checked against measurements. Where 17 saddles from the same search were set against experiments, mostly for small molecules on silicon and metals, r²SCAN+rVV10's energy from the gas was off by 0.38 eV on average (70% of their mean size), and too low in 16. These checks, and any counts of repeated searches, are from calculations in our DFT code, another code. The quickest 26 of 28 steps that were searched afresh in both codes had the same sort of outcome, though in one a search found only a part of the path. Their r²SCAN+rVV10 barriers and other energies differed by a mean 0.018 eV (under 2%), and by at most 0.05 eV but for two reaction energies (0.13 and 0.28 eV), whose searches probably found different products. The other 2 weren't compared. RPBE has no dispersion term, so can put a state that dispersion binds, as it does a large adsorbed molecule, far too high. The methods' agreement is therefore also counted without it. A member's note names its product. In a plain one just one of the gas's bonds has parted, no halogen has taken the site of one of the surface's anions, and no two of those have bonded. A product that has reacted further can lie far lower, and so doesn't compare with plain ones."], "members": [{"member": "Br₂", "note": "Its path ends as Br (on 1 Al) + Br (on 1 O), with the surface's O91–Al140 formed.", "r²SCAN+rVV10": -0.62, "HSE06-D3(BJ)": -0.7, "rev-vdW-DF2": -0.48, "RPBE": 0.25}, {"member": "CF₃I", "note": "Its own record lists a doubt. Its path ends as CF₃ (on 1 O) + I (on 1 Al), with the surface's O83–Al139 and O98–Al139 formed. It's to the lowest product found, which is at another bond or site than the path. The path's own is -1.67 eV in r²SCAN+rVV10. The lowest product also has O79–Al135, O86–Al135 and O94–Al135 formed, which its energy includes. The lowest product found with no other bond of the gas parted is CF₃ (on 1 Al and 1 O) + I (on 1 Al).", "r²SCAN+rVV10": -1.89, "HSE06-D3(BJ)": -1.95, "rev-vdW-DF2": -1.56, "RPBE": -0.72}, {"member": "CH₂F₂", "note": "Its path ends as CH₂F (on 1 O) + F (on 1 Al). It's to the lowest product found, which is at another bond or site than the path. The path's own is -2.14 eV in r²SCAN+rVV10. The lowest product found with no other bond of the gas parted is CH₂F (on 1 Al and 1 O) + F (on 1 Al).", "r²SCAN+rVV10": -2.37, "HSE06-D3(BJ)": -2.11, "rev-vdW-DF2": -2.16, "RPBE": -1.44}, {"member": "COF₂", "note": "Its own record lists a doubt. Its path ends as COF (on 1 Al and 1 O) + F (on 1 Al), with the surface's Al99–O113 and Al109–O113 parted.", "r²SCAN+rVV10": -2.83, "HSE06-D3(BJ)": -2.62, "rev-vdW-DF2": -2.71, "RPBE": -2.3}, {"member": "F₂", "note": "Its path ends as F (on 1 Al) + F (on 1 O). It's to the lowest product found, which is at another bond or site than the path. The path's own is -3.24 eV in r²SCAN+rVV10. The lowest product found is 2 F (each on 1 Al). The product's fragments have taken electrons from the slab's valence band, which all but closes its gap. Semilocal DFT tends to spread such holes out, and so probably puts this product too low.", "r²SCAN+rVV10": -5.17, "HSE06-D3(BJ)": -3.67, "rev-vdW-DF2": -5.32, "RPBE": -5.12}, {"member": "PF₃", "note": "Its path ends as F (on 1 Al) + PF₂ (on 1 Al and 1 O), with the surface's Al99–O113 parted, where P141–F144 is stretched by over a fifth. That has reacted further, for -2.07 eV in r²SCAN+rVV10, and the value is to the lowest product found that hasn't. The lowest product also has Al105–O119 parted, which its energy includes. The lowest product found with no other bond of the gas parted is another form of F (on 1 Al) + PF₂ (on 1 Al and 1 O).", "r²SCAN+rVV10": -1.9, "HSE06-D3(BJ)": -1.83, "rev-vdW-DF2": -1.71, "RPBE": -1.12}, {"member": "SF₄", "note": "Its path ends as F (on 1 Al) + SF₃ (near the surface, with no covalent bond to it), where the SF₃ is held as a cation, with a Bader charge of +0.6. It's to the lowest product found, which is at another bond or site than the path. The path's own is -1.99 eV in r²SCAN+rVV10. The lowest product found with no other bond of the gas parted is F (on 1 Al) + SF₃ (on 1 O).", "r²SCAN+rVV10": -2.08, "HSE06-D3(BJ)": -1.93, "rev-vdW-DF2": -1.87, "RPBE": -1.0}], "agreement": {"margin": 0.03, "all methods but RPBE": {"on_each_member's_sign": {"agree": 7, "disagree": 0}, "on_each_pair's_order": {"agree": 19, "disagree": 1, "too_close_to_tell": 1}}, "all methods": {"on_each_member's_sign": {"agree": 6, "disagree": 1}, "on_each_pair's_order": {"agree": 18, "disagree": 2, "too_close_to_tell": 1}}, "HSE06-D3(BJ) against r²SCAN+rVV10": {"on_each_member's_sign": {"agree": 7, "disagree": 0}, "on_each_pair's_order": {"agree": 19, "disagree": 0, "too_close_to_tell": 2}, "mean_difference": 0.293, "mean_absolute_difference_as_percent_of_the_mean_size": 13.8, "mean_absolute_difference_in_changes_between_members_as_percent_of_their_mean_size": 34.5}, "rev-vdW-DF2 against r²SCAN+rVV10": {"on_each_member's_sign": {"agree": 7, "disagree": 0}, "on_each_pair's_order": {"agree": 20, "disagree": 0, "too_close_to_tell": 1}, "mean_difference": 0.15, "mean_absolute_difference_as_percent_of_the_mean_size": 8.0, "mean_absolute_difference_in_changes_between_members_as_percent_of_their_mean_size": 10.6}, "RPBE against r²SCAN+rVV10": {"on_each_member's_sign": {"agree": 6, "disagree": 1}, "on_each_pair's_order": {"agree": 19, "disagree": 1, "too_close_to_tell": 1}, "mean_difference": 0.773, "mean_absolute_difference_as_percent_of_the_mean_size": 32.1, "mean_absolute_difference_in_changes_between_members_as_percent_of_their_mean_size": 28.8}}}]}